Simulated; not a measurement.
{"material": "TaC on GaN(0001)", "family": "contacts to nitride semiconductors", "design": {"semiconductor": "GaN", "face": "(0001)", "contact": "TaC"}, "name": "TaC on GaN(0001)", "semiconductor": "GaN", "semiconductor_face": "(0001)", "contact": "TaC", "contact_structure": "rock salt", "contact_space_group": "Fm-3m", "spin": "none, so any magnetic order is left out", "terminating_element": null, "segregated_element": null, "method": "Periodic cells of alternating semiconductor and contact, each with two interfaces and its own orientation of the contact, which takes the strain. The learned potential PET-MAD chose each cell's endings and arrangement. Our DFT code then relaxed all but the semiconductor's middle in r²SCAN (PAW, 480 eV). A barrier joins r²SCAN's Fermi level to the bulk's HSE06 band edges through the electrostatic potential in that middle, with spin–orbit coupling in the valence edge. It is the named face's, and the interface energy is the mean of that face's and the opposite one's. The interface energy is against the bulk semiconductor and the strained contact, whose strain energy is the learned potential's, at the chemical potentials given, which are in the middle of any range that is left free, and against the pure element for any added atoms. That with no reservoir has each cell at the potentials that favour it least, of those that the two crystals allow. A relaxation has settled once its forces are under 0.12 eV/Å and the next step promises under 0.03 eV, or once they are under 0.35 eV/Å and two steps have gained under 0.03 eV.", "check_against_measurements": {"summary": "This method failed its comparison with measurements on such contacts. Against published electron barriers of 13 contacts on GaN and AlN, it was 1.16 eV off (root mean square), though studies of n-type and p-type layers differ by more than that among themselves. Within one study, the difference between two contacts was 1.00 eV off, which is worse than the 0.42 eV of predicting none. AlGaN₂, BN, most compounds and interface energies are unchecked. That comparison came before the search was made to favour stoichiometric faces, and a rerun of most of its cases was still worse than predicting none. The calculated gaps of GaN and AlN are 3.15 and 5.61 eV, against a measured 3.43 (Liu et al., MRS Proceedings) and 6.02 (Physical Review B 82, 075208, 2010). So these values are this method's, and aren't known to be a real contact's.", "properties": {}}, "notes": ["on this polar face the barrier is rough, as the potential's slope in the semiconductor's middle is followed in a straight line to the face", "every interface is clean and at 0 K; the search lets the outer 3 to 4 Å of each crystal mix, which for a reactive metal can take up most or all of the contact, as that may be only 11 Å thick", "the search is short and can miss the lowest arrangement, and the barriers have no image lowering or band bending", "the k-mesh is shifted to leave out the zone's centre, so states at a band's very edge aren't sampled; a negative barrier means that the Fermi level lies in the band, and its size is rough", "VASP supplied the band edges' small steps from the k-mesh to the true extrema, and the spin–orbit shift", "in choosing the cells, any more or less N than a stoichiometric face has was priced at whichever end of the semiconductor's range of chemical potentials favours it least", "the search could add or remove outer atoms, so the element that meets the contact needn't be the one that usually ends this face"], "caution": "Some of these results are doubtful; see the notes after them.", "electron_barrier_eV": 1.07, "hole_barrier_eV": 2.08, "hse06_band_gap_eV": 3.15, "interface_energy_J_per_m2": -0.19, "interface_energy_with_no_reservoir_J_per_m2": 1.08, "values_are": "means over the cells", "cells_without_a_result": 0, "barrier_standard_error_eV": 0.27, "barrier_standard_error_is": "from the 0.27 eV by which such a contact's cells usually scatter", "chemical_potentials_against_the_elements_eV": {"Ga": -0.65, "N": -0.65, "Ta": -0.74, "C": -0.74}, "cells": [{"contact_face": "(111)", "contact_strains_percent": [1.1, 1.1], "area_angstrom2": 26.4, "formula": "C15Ga24N27Ta18", "electron_barrier_eV": 1.07, "hole_barrier_eV": 2.08, "interface_energy_J_per_m2": -0.19, "rough_electron_barrier_at_the_opposite_face_eV": 0.84, "k_mesh": [6, 6, 1], "largest_force_eV_per_angstrom": 0.017, "relaxation_settled": true, "thickest_mixed_layer_angstrom": 0.0, "contact_atoms": 33, "contact_atoms_over_3.6_angstrom_from_the_semiconductors": 24, "structure_from_the_learned_potential": {"lattice_angstrom": [[0.0, 5.523, 0.0], [-4.783, -2.761, 0.0], [1.579, 0.917, 36.525]], "species": ["Ta", "Ta", "Ta", "C", "C", "C", "Ta", "Ta", "Ta", "N", "N", "N", "Ga", "Ga", "Ga", "N", "N", "N", "Ga", "Ga", "Ga", "N", "N", "N", "Ga", "Ga", "Ga", "N", "N", "N", "Ga", "Ga", "Ga", "N", "N", "N", "Ga", "Ga", "Ga", "N", "N", "N", "Ga", "Ga", "Ga", "N", "N", "N", "Ga", "Ga", "Ga", "N", "N", "N", "Ga", "Ga", "Ga", "N", "N", "N", "Ta", "Ta", "Ta", "C", "C", "C", "Ta", "Ta", "Ta", "C", "C", "C", "Ta", "Ta", "Ta", "C", "C", "C", "Ta", "Ta", "Ta", "C", "C", "C"], "cartesian_positions_angstrom": [[-4.769, -0.922, -15.202], [-1.58, 4.6, -15.202], [-3.175, 1.838, -15.202], [-3.177, -1.843, -13.896], [-4.771, 0.918, -13.895], [-1.582, 0.918, -13.895], [-3.176, -0.003, -12.783], [-4.771, -2.764, -12.783], [-1.582, 2.758, -12.783], [-1.588, 2.761, -10.701], [-3.182, -0.0, -10.701], [-4.776, 2.761, -10.701], [-4.777, -0.921, -10.044], [-1.588, -0.921, -10.044], [-3.182, 1.84, -10.044], [-1.591, -0.92, -8.108], [-4.779, -0.92, -8.108], [-3.185, 1.842, -8.108], [-4.779, -2.76, -7.451], [-1.591, 2.762, -7.451], [-3.185, 0.001, -7.451], [-3.187, 0.0, -5.513], [0.002, 0.001, -5.513], [-1.593, 2.761, -5.513], [0.002, 1.842, -4.861], [-1.592, -0.92, -4.861], [-3.187, 1.841, -4.861], [0.0, 1.841, -2.917], [-1.594, -0.92, -2.917], [-3.188, 1.841, -2.917], [-3.188, 0.0, -2.277], [0.0, 0.0, -2.277], [-1.594, 2.761, -2.277], [-3.188, 0.0, -0.32], [0.0, 0.0, -0.32], [-1.594, 2.761, -0.32], [0.0, 1.841, 0.32], [-1.594, -0.92, 0.32], [-3.188, 1.841, 0.32], [0.0, 1.841, 2.277], [-1.594, -0.92, 2.277], [-3.188, 1.841, 2.277], [-3.188, 0.0, 2.917], [0.0, 0.0, 2.917], [-1.594, 2.761, 2.917], [-3.19, -0.001, 4.878], [-0.001, -0.0, 4.878], [-1.596, 2.76, 4.878], [-0.001, 1.841, 5.504], [-1.595, -0.921, 5.504], [-3.19, 1.84, 5.504], [-1.597, -0.922, 7.466], [-3.191, 1.84, 7.466], [-4.786, -0.922, 7.466], [-1.597, 2.76, 8.081], [-4.785, 2.76, 8.081], [-3.191, -0.001, 8.081], [-1.598, 2.758, 10.021], [-0.003, 5.518, 10.021], [-3.191, -0.004, 10.021], [-1.598, -0.917, 11.122], [-3.192, 1.844, 11.123], [-0.004, 1.844, 11.125], [-0.003, 3.678, 12.369], [-1.597, 0.917, 12.369], [-3.191, 3.678, 12.37], [-1.598, 2.753, 13.631], [-3.191, -0.008, 13.631], [-0.005, 5.512, 13.631], [-0.003, 1.835, 14.936], [-1.598, 4.596, 14.936], [-3.192, 1.836, 14.936], [-3.191, 3.676, 16.202], [-0.003, 3.676, 16.202], [-1.597, 0.915, 16.202], [-1.598, 2.755, 17.478], [-3.192, -0.006, 17.478], [-0.004, 5.517, 17.478], [-0.003, 1.833, 18.732], [-1.598, 4.594, 18.732], [-3.192, 1.833, 18.732], [-3.191, 3.675, 20.023], [-0.003, 3.675, 20.023], [-1.597, 0.914, 20.023]]}, "structure_relaxed_in_r2scan": {"lattice_angstrom": [[0.0, 5.523, 0.0], [-4.783, -2.761, 0.0], [1.603, 0.912, 36.615]], "species": ["Ta", "Ta", "Ta", "C", "C", "C", "Ta", "Ta", "Ta", "N", "N", "N", "Ga", "Ga", "Ga", "N", "N", "N", "Ga", "Ga", "Ga", "N", "N", "N", "Ga", "Ga", "Ga", "N", "N", "N", "Ga", "Ga", "Ga", "N", "N", "N", "Ga", "Ga", "Ga", "N", "N", "N", "Ga", "Ga", "Ga", "N", "N", "N", "Ga", "Ga", "Ga", "N", "N", "N", "Ga", "Ga", "Ga", "N", "N", "N", "Ta", "Ta", "Ta", "C", "C", "C", "Ta", "Ta", "Ta", "C", "C", "C", "Ta", "Ta", "Ta", "C", "C", "C", "Ta", "Ta", "Ta", "C", "C", "C"], "cartesian_positions_angstrom": [[-4.779, -0.921, -15.249], [-1.591, 4.602, -15.249], [-3.185, 1.84, -15.249], [-3.184, -1.842, -13.941], [-4.779, 0.919, -13.941], [-1.59, 0.919, -13.941], [-3.185, -0.001, -12.789], [-4.779, -2.762, -12.789], [-1.591, 2.76, -12.789], [-1.596, 2.763, -10.682], [-3.19, 0.002, -10.682], [-4.785, 2.763, -10.682], [-4.784, -0.919, -10.057], [-1.596, -0.919, -10.057], [-3.19, 1.842, -10.057], [-1.594, -0.92, -8.098], [-4.782, -0.92, -8.098], [-3.188, 1.841, -8.098], [-4.782, -2.761, -7.461], [-1.594, 2.761, -7.461], [-3.188, -0.0, -7.461], [-3.188, -0.0, -5.509], [0.0, -0.0, -5.509], [-1.594, 2.761, -5.509], [0.0, 1.841, -4.869], [-1.594, -0.92, -4.869], [-3.188, 1.841, -4.869], [0.0, 1.841, -2.917], [-1.594, -0.92, -2.917], [-3.188, 1.841, -2.917], [-3.188, 0.0, -2.277], [0.0, 0.0, -2.277], [-1.594, 2.761, -2.277], [-3.188, 0.0, -0.32], [0.0, 0.0, -0.32], [-1.594, 2.761, -0.32], [0.0, 1.841, 0.32], [-1.594, -0.92, 0.32], [-3.188, 1.841, 0.32], [0.0, 1.841, 2.277], [-1.594, -0.92, 2.277], [-3.188, 1.841, 2.277], [-3.188, 0.0, 2.917], [0.0, 0.0, 2.917], [-1.594, 2.761, 2.917], [-3.19, 0.0, 4.869], [-0.002, 0.0, 4.869], [-1.596, 2.762, 4.869], [-0.002, 1.841, 5.508], [-1.596, -0.92, 5.508], [-3.19, 1.841, 5.508], [-1.597, -0.92, 7.461], [-3.191, 1.841, 7.461], [-4.786, -0.92, 7.461], [-1.597, 2.762, 8.098], [-4.786, 2.762, 8.098], [-3.191, 0.0, 8.098], [-1.596, 2.76, 10.034], [-0.002, 5.521, 10.034], [-3.19, -0.002, 10.034], [-1.589, -0.924, 11.14], [-3.183, 1.837, 11.14], [0.005, 1.837, 11.14], [0.002, 3.678, 12.386], [-1.593, 0.917, 12.386], [-3.187, 3.678, 12.386], [-1.594, 2.758, 13.65], [-3.188, -0.004, 13.65], [-0.0, 5.518, 13.65], [0.004, 1.836, 14.958], [-1.59, 4.597, 14.958], [-3.185, 1.836, 14.958], [-3.19, 3.681, 16.236], [-0.002, 3.681, 16.235], [-1.596, 0.92, 16.235], [-1.588, 2.755, 17.517], [-3.183, -0.006, 17.517], [0.006, 5.516, 17.517], [0.012, 1.83, 18.783], [-1.583, 4.592, 18.783], [-3.177, 1.831, 18.783], [-3.177, 3.672, 20.066], [0.011, 3.672, 20.066], [-1.583, 0.911, 20.066]]}}], "notes_on_the_results": {"notes": ["in cell 1 the two interfaces together hold much more N than the semiconductor's formula gives, as the search could add and remove atoms; a real contact with less N to draw on could have another barrier", "a negative interface energy may mean that the two crystals gain by reacting, or may come from where a free chemical potential was put in its range. The barrier is that of the arrangements found, and another search could give a different one", "the search could add or remove atoms at the chemical potentials given, as if from a reservoir, and the interface energy includes what that gained; had the two crystals been their only source, with pure elements left over, the same cells would give 1.08 J/m², or less if those elements reacted in turn"]}, "run_times": ["structure search with the learned potential PET-MAD, 2 runs (84 to 197 atoms): 362 to 765 s each on 16 vCPUs (AMD EPYC, Intel Xeon).", "r²SCAN relaxation in our DFT code (84 atoms): 179 s on 16 vCPUs (Intel Xeon).", "r²SCAN single point in our DFT code (84 atoms): 309 s on 16 vCPUs (Intel Xeon)."]}